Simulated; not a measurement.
{"formula": "La2FeAl", "space_group": "Cm", "property": "magnetic moments under pressure", "method": {"name": "r²SCAN, from cells of slightly less and more volume with the shape and atoms relaxed, at 0 K", "program": "dft", "known_error": "In our tests of r²SCAN on three strongly magnetic metals, the net moment's fall with pressure was within 12% of the measured one in two of them, but three times too small in YFe₂, and in 29 crystals whose d ln m/d ln V was 1 or more, another meta-GGA found no magnetic order in half, and typically differed by a factor of two in the rest."}, "notes": ["The remaining notes are on the crystal's structure and ground state.", "r²SCAN puts the magnetic metals Cr, Fe and Co too low in energy beside many of their compounds, so one that has been made can seem unstable, most of all where that element is among its competing phases.", "r²SCAN can give a metal moments that are too large, or that the real one lacks, and can choose the wrong order."], "caution": "The crystal's structure or ground state is in some doubt; see the notes after the results.", "values": {"log_moment_slope_with_log_volume": 0.95, "hydrostatic_bulk_modulus_GPa": 25.1}, "structure": {"cell": {"a": 8.334, "b": 3.625, "c": 7.726, "beta": 106.78}, "sites": [["La", "2a", 0, 0, 0], ["La", "2a", 0.1466, 0, 0.5516], ["Fe", "2a", 0.4744, 0, 0.2713], ["Al", "2a", 0.7743, 0, 0.2785]], "relaxed_in": "r²SCAN", "starting_structure": "a calculated one from the Alexandria database"}, "ground_state": {"method": "r²SCAN", "program": "dft", "energy_above_hull_meV_per_atom": 230, "magnetic_order": "ferromagnetic", "kind_of_order_is_decided_in_this_method": false}, "notes_on_the_results": {"notes": ["With 2% less and more volume (steps of 0.02 in ln V), and the shape and atoms relaxed, in the same magnetic order, the pressure changes by +0.54 and −0.47 GPa, which is a bulk modulus of 25.1 GPa. Each 1% of volume changes a by 0.06%, b by 0.32% and c by 0.58%, and the angles too.", "The integral of the spin density's size, which is 0.77 μB per atom, changes by −1.98% when squeezed and by +1.82% when stretched, so d ln m/d ln V is 0.95. The net moment changes by −0.004 and 0.000 μB per formula unit.", "The remaining notes are on the crystal's structure and ground state.", "The magnetic order is undecided, since the lowest states are too close to rank with confidence."]}, "run_times": {"this_property": ["r²SCAN relaxation in a fixed cell, 9 runs (4 atoms, 1,944 k-points, spin-polarised): from 43 s (2 steps) to 5.1 min (4 steps) on 16 vCPUs, summing to 24 min."]}}